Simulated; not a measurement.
{"formula": "LaMg3Ir", "space_group": "P2_1/m", "property": "Bader charges", "method": {"name": "r²SCAN, with Bader's analysis of the density", "program": "our DFT code", "known_error": "In our tests on over 100 crystals, our DFT code's and VASP's mean charges of an element differed by 0.01 e in the median, and by about 0.3 e at most, in perchlorates, where our DFT code's match a calculation with all the electrons."}, "notes": ["Sites are numbered by element in the order of the structure's list, and are given only where an element's atoms differ by 0.05 e or more.", "A Bader charge is not an oxidation state: in a salt it's usually smaller, and in an alloy it also counts how the atoms share the space.", "Our own script averages the atoms' charges, and gives any maximum of the density on a bond between two like atoms of a non-metal or metalloid to those atoms.", "Electrons between the atoms, as in an electride, count as an atom's unless the density has a maximum there.", "The values leave out spin–orbit coupling."], "values": {"mean_charges_e": {"La": 1.26, "Mg": 0.72, "Ir": -3.43}, "charges_of_unlike_sites_e": {"Mg1": 0.34, "Mg2": 0.91}, "mean_basin_volumes_Å3": {"La": 24.0, "Mg": 16.4, "Ir": 43.5}}, "structure": {"cell": {"a": 5.557, "b": 6.012, "c": 7.367, "beta": 108.43}, "sites": [["La", "2e", 0.0988, 0.25, 0.4056], ["Mg", "2e", 0.0316, 0.25, 0.885], ["Mg", "4f", 0.4806, 0.5026, 0.2038], ["Ir", "2e", 0.6744, 0.25, 0.5257]], "relaxed_in": "r²SCAN", "starting_structure": "a calculated one from the Alexandria database"}, "ground_state": {"method": "r²SCAN", "program": "our DFT code", "energy_above_hull_meV_per_atom": 38, "magnetic_order": "none"}, "run_times": {"this_property": ["Our DFT code, r²SCAN single point with Bader charges (10 atoms, 420 k-points): 15 s on 16 vCPUs (AMD EPYC)."]}}